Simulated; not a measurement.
{"formula": "Ce3PuO7", "space_group": "Cmcm", "property": "Bader charges", "method": {"name": "r²SCAN+U (U = 1 eV on Ce and 1 eV on Pu), with Bader's analysis of the density", "program": "our DFT code", "known_error": "In our tests on over 100 crystals, our DFT code's and VASP's mean charges of an element differed by 0.01 e in the median, and by about 0.3 e at most, in perchlorates, where our DFT code's match a calculation with all the electrons."}, "notes": ["Sites are numbered by element in the order of the structure's list, and are given only where an element's atoms differ by 0.05 e or more.", "A Bader charge is not an oxidation state: in a salt it's usually smaller, and in an alloy it also counts how the atoms share the space.", "Our own script averages the atoms' charges, and gives any maximum of the density on a bond between two like atoms of a non-metal or metalloid to those atoms.", "Electrons between the atoms, as in an electride, count as an atom's unless the density has a maximum there.", "The values leave out spin–orbit coupling.", "The remaining notes are on the crystal's structure and ground state.", "r²SCAN+U can choose the wrong magnetic order, or give one to a crystal that really has none."], "caution": "The crystal's structure or ground state is in some doubt; see the notes after the results.", "values": {"mean_charges_e": {"Ce": 2.26, "Pu": 2.39, "O": -1.31}, "charges_of_unlike_sites_e": {"Ce1": 2.22, "Ce2": 2.28, "O1": -1.31, "O2": -1.29, "O3": -1.36, "O4": -1.3}, "mean_basin_volumes_Å3": {"Ce": 17.1, "Pu": 16.9, "O": 14.4}}, "structure": {"cell": {"a": 7.854, "b": 11.063, "c": 7.775}, "sites": [["Ce", "4a", 0, 0, 0], ["Ce", "8g", 0.2335, 0.2615, 0.25], ["Pu", "4b", 0, 0.5, 0], ["O", "4c", 0, 0.1353, 0.25], ["O", "4c", 0, 0.3996, 0.25], ["O", "4c", 0, 0.8641, 0.25], ["O", "16h", 0.2184, 0.3746, 0.5263]], "relaxed_in": "r²SCAN+U (U = 1 eV on Ce and 1 eV on Pu)", "starting_structure": "a calculated one from the Alexandria database"}, "ground_state": {"method": "r²SCAN+U", "program": "our DFT code", "energy_above_hull_meV_per_atom": 32, "magnetic_order": "ferromagnetic", "kind_of_order_is_decided_in_this_method": false}, "notes_on_the_results": {"notes": ["The remaining notes are on the crystal's structure and ground state.", "The ground state's moments on plutonium are the spins alone, without the orbital moments that spin–orbit coupling brings. The real moments on plutonium, and their order, may be quite different, or they may vanish.", "The magnetic order is undecided, since the lowest states are too close to rank with confidence.", "The ground state's Fermi level lies less than 0.1 eV below a gap of about 0.5 eV, with 2 holes between them for every 22 atoms.", "The crystal comes out as a metal with its U, which suits insulators: a U favours moments, and an order of charges or orbitals that would open a gap can be missed."]}, "run_times": {"this_property": ["Our DFT code, r²SCAN+U single point with Bader charges (22 atoms, 300 k-points, spin-polarised): 5.1 min on 16 vCPUs (Intel Xeon)."]}}